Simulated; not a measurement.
{"formula": "Ti3Sb2(PO4)6", "space_group": "R3", "property": "elastic stiffness", "method": {"name": "r²SCAN, from the stresses under small strains with the atoms relaxed, at 0 K", "program": "dft", "known_error": "In our tests of r²SCAN on semiconductors and insulators without moments, the bulk modulus was typically 6% from the measured one (167 crystals), and the shear modulus 4%, mostly too high (57)."}, "notes": ["The values leave out spin–orbit coupling.", "The remaining notes are on the crystal's structure and ground state.", "The gap in r²SCAN is typically 20 to 30% too narrow, by our tests."], "caution": "Some of these results are doubtful; see the notes after them.", "values": {"bulk_modulus_GPa": null, "shear_modulus_GPa": null, "young_modulus_GPa": null, "poisson_ratio": null, "elastically_stable": null, "elastic_constants_GPa": null, "density_g_per_cm3": 3.41}, "structure": {"cell": {"a": 8.398, "c": 22.856}, "sites": [["Ti", "3a", 0, 0, 0], ["Ti", "3a", 0, 0, 0.2062], ["Ti", "3a", 0, 0, 0.5249], ["Sb", "3a", 0, 0, 0.3751], ["Sb", "3a", 0, 0, 0.8193], ["P", "9b", -0.0024, 0.3554, 0.9469], ["P", "9b", 0.0156, 0.7242, 0.1049], ["O", "9b", 0.0008, 0.4543, 0.0015], ["O", "9b", 0.0162, 0.8365, 0.4447], ["O", "9b", 0.052, 0.833, 0.049], ["O", "9b", 0.0502, 0.8427, 0.158], ["O", "9b", 0.0718, 0.8494, 0.7713], ["O", "9b", 0.1546, 0.4748, 0.2312], ["O", "9b", 0.1817, 0.4565, 0.621], ["O", "9b", 0.1874, 0.4502, 0.9174]], "relaxed_in": "r²SCAN", "starting_structure": "a calculated one from the Alexandria database"}, "ground_state": {"method": "r²SCAN", "program": "dft", "energy_above_hull_meV_per_atom": 70, "magnetic_order": "none"}, "notes_on_the_results": {"notes": ["A strain of about 1% moves atoms by up to 0.37 Å, too far for the stresses to be taken as linear in it, so there are no reliable elastic constants. The crystal is very soft along that motion, or unstable. Atoms of the site O1, counting that element's sites in the structure's order, move furthest, one of them roughly along [120], under the strain ε₁ = +0.3%, ε₂ = +0.7%, ε₆ = −0.9% (x along a and y in the plane of a and b).", "A linear fit to the stresses all the same gives, in GPa, C₁₁ = 30.2, C₁₂ = 73.7, C₁₃ = 36.2, C₃₃ = 87.1, C₄₄ = 20.7, C₁₄ = 18.6, C₁₅ = 28.5 (atoms relaxed under strains of about 1%, x along a and y in the plane of a and b). By those the crystal would be mechanically unstable, but such a fit can't show that it is. These numbers may be far off, and don't count as results."]}, "run_times": {"this_property": ["r²SCAN relaxation in a fixed cell for the elastic constants, 4 runs (35 atoms, 50 k-points): from 2.8 min (10 steps) to 4.4 min (11 steps) on 16 vCPUs (Intel Xeon), summing to 15 min."]}}